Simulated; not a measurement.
{"formula": "ZnAlAsSe", "space_group": "R3m", "property": "point defect", "of": {"defect": "Se vacancy"}, "method": {"name": "DD-RSH-CAM supercell at one k-point, with the atoms held where r²SCAN left them after a search in PBEsol, and corrected for its size", "program": "VASP 6.6.1, with our DFT code for the band gap and the permittivities, and pydefect 0.10.1 for the correction", "known_error": "Seven anion vacancies' levels were 0.2 eV from measured ones on average."}, "notes": ["The remaining notes are on the crystal's structure and ground state.", "The gap in r²SCAN is typically 20 to 30% too narrow, by our tests."], "values": {"host_band_gap_eV": 2.83, "stable_charges": [2, 0, -2], "further_charges_may_be_stable": true, "transition_levels": [{"charges": "+2/0", "above_valence_band_eV": 1.19, "below_conduction_band_eV": 1.65}, {"charges": "0/-2", "above_valence_band_eV": 2.28, "below_conduction_band_eV": 0.56}]}, "structure": {"cell": {"a": 4.011, "c": 19.629}, "sites": [["Zn", "3a", 0, 0, 0], ["Al", "3a", 0, 0, 0.496], ["As", "3a", 0, 0, 0.1234], ["Se", "3a", 0, 0, 0.6205]], "relaxed_in": "r²SCAN", "starting_structure": "a calculated one, made by putting other elements into a structure from the Materials Project or the Crystallography Open Database and relaxing it with the learned potential PET-OMat"}, "ground_state": {"method": "r²SCAN", "program": "our DFT code", "energy_above_hull_meV_per_atom": 1, "magnetic_order": "none"}, "notes_on_the_results": {"notes": ["Charges from +2 to −4 were calculated, in a supercell of 48 atoms whose images lie 10.6 Å apart. There, at one mean-value k-point, away from Γ, VASP relaxed 19 defect structures with PBEsol, and then, with r²SCAN, the best at each charge that the defect held. A relaxation stops, often at its first step in the second functional, once it is predicted to gain under 4 meV more in the first or 8 meV in the second, and that gain is counted. One that runs out of steps may have up to 50 meV left. The size correction (after Kumagai and Oba) uses a static permittivity of 10.0.", "VASP then ran DD-RSH-CAM on six of the defect's structures and on the perfect cell, with the atoms held. Those are the states that were stable in r²SCAN or might become so, and the hybrid hasn't tested any other charge. The valence-band top is the perfect cell's highest level, moved by r²SCAN's step from its k-point to the true top, and the gap of 2.8 eV is DD-RSH-CAM's by our DFT code. DD-RSH-CAM's share of exact exchange falls from 100% at short range to 14% at long range, which is the inverse of the crystal's electronic permittivity, and is half way between at 0.4 Å.", "As the Fermi level rises through the gap, the defect's charge goes from +2 to 0, then −2. (+2/0) lies 1.19 eV above the valence-band top and 1.65 eV below the conduction-band bottom. It takes more than one electron at once (negative U), and there the charge +1 lies 0.21 eV higher. (0/−2) lies 2.28 eV above the valence-band top and 0.56 eV below the conduction-band bottom. It takes more than one electron at once, but there the charge −1 lies 0.04 eV higher, so near that a negative U isn't shown.", "Counting from the valence-band top, the study from r²SCAN's energies, in HSE06's gap of 2.4 eV, has (+2/0) at 0.99 eV; (0/−2) at 1.91 eV. That puts (+2/0) 1.43 eV and (0/−2) 0.50 eV below HSE06's conduction-band bottom.", "At a charge of +2, its nearest Al (at first 2.44 Å away) moves about 0.5 Å outwards, and its 3 nearest Zn (at first 2.49 Å away) move about 0.55 Å outwards. At a charge of 0, its nearest Al (at first 2.44 Å away) moves about 0.3 Å inwards, and its 3 nearest Zn (at first 2.49 Å away) move by up to 0.5 Å outwards and 0.6 Å inwards. At a charge of −2, its nearest Al (at first 2.44 Å away) moves about 0.5 Å inwards, and its 3 nearest Zn (at first 2.49 Å away) move by 0.4 to 0.6 Å inwards."]}, "run_times": {"this_property": ["Our DFT code, r²SCAN DFPT permittivity and Born charges with their ground state (4 atoms, 196 k-points, further k-points of its own for the field's response): 26 s on 4 vCPUs (Intel Xeon 6975P-C).", "Our DFT code, RPA@r²SCAN dielectric matrix at one q-point with its ground state (4 atoms, 4 k-points, 818 empty bands, 150 eV screening cutoff): 7 s on 4 vCPUs (AMD EPYC).", "Our DFT code, DD-RSH-CAM single point (4 atoms, 108 k-points): 12 s on 16 vCPUs (AMD EPYC).", "Our DFT code, r²SCAN single point (4 atoms, 108 k-points): 3 s on 4 vCPUs (AMD EPYC 9R45).", "Our DFT code, HSE06 single point (4 atoms, 108 k-points): 9 s on 16 vCPUs (AMD EPYC).", "Our DFT code, r²SCAN single point with band energies (4 atoms, 196 k-points, bands at 4 k-points): 8 s on 4 vCPUs (AMD EPYC).", "Our DFT code, r²SCAN DFPT Γ-point phonons, permittivity and Born charges with their ground state (4 atoms, 196 k-points, further k-points of its own for the field's response): 57 s on 4 vCPUs (Intel Xeon 6975P-C).", "pydefect, finite-size charge corrections, 27 runs: 2 to 3 s each on 4 vCPUs (AMD EPYC), summing to 67 s.", "Its runs, timed or not, include those on the perfect crystal, and the semilocal search for the defect's structures."]}}